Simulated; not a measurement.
{"formula": "C4H6CuN6Na2O4", "space_group": "P2/c", "property": "refractive index and optical absorption", "method": {"name": "r²SCAN+rVV10 by independent particles, moved to HSE06's gap, without excitons, local fields, phonons or spin–orbit coupling", "program": "dft", "known_error": "We have no test on magnets, and in our tests on 54 other crystals with direct gaps over 1.2 eV, it missed the refractive index measured below the gap by 3% on average."}, "notes": ["The onsets share the error of HSE06's gap. In our tests on nine magnetic oxides of copper, HSE06's gap was always wider than the measured one, by 1.4 eV on average.", "Coordinates of k are in the reciprocal axes of the conventional cell.", "The remaining notes are on the crystal's structure and ground state.", "r²SCAN makes azides too stable beside N₂. So an azide can seem stable though the real one would release energy by giving off N₂.", "r²SCAN binds monovalent Cu in oxides too weakly against divalent Cu and the metal, by about 0.1 eV for each Cu atom in our test against measurement. So it makes Cu₂O unstable against CuO and Cu, though the real one is stable.", "Without a U, the gap in r²SCAN+rVV10 of a compound with moments on an open d shell can be several times too narrow.", "r²SCAN+rVV10 can choose the wrong magnetic order, or give one to a crystal that really has none."], "caution": "Some of these results are doubtful; see the notes after them.", "structure": {"cell": {"a": 6.624, "b": 7.781, "c": 11.137, "beta": 121.68}, "sites": [["Na", "4g", 0.2238, 0.1522, 0.1077], ["Cu", "2e", 0, 0.8813, 0.25], ["C", "4g", 0.3034, 0.1349, 0.4163], ["C", "4g", 0.4018, 0.2797, 0.5209], ["O", "4g", 0.1205, 0.0568, 0.4019], ["O", "4g", 0.3954, 0.0936, 0.3473], ["N", "4g", 0.0096, 0.2827, 0.6227], ["N", "4g", 0.1011, 0.4212, 0.6582], ["N", "4g", 0.1891, 0.4452, 0.1871], ["H", "4g", 0.2763, 0.3865, 0.4794], ["H", "4g", 0.4207, 0.2399, 0.6202], ["H", "4g", 0.4286, 0.323, 0.9615]], "relaxed_in": "r²SCAN+rVV10", "starting_structure": "a measured one from the Crystallography Open Database"}, "values": {"refractive_index_at_long_wavelengths": 1.72, "electronic_permittivity": 2.94, "refractive_index_at_589_nm": 1.77, "refractive_index_at_589_nm_by_polarisation": {"at 46° from c": 1.58, "at 14° from a": 1.67, "along b": 2.02}, "birefringence_at_long_wavelengths": 0.381, "birefringence_at_589_nm": 0.443, "abbe_number": 15, "onset_of_direct_absorption_at_1_per_μm_eV": 3.06, "onset_above_band_gap_eV": 0.01, "onset_of_direct_absorption_at_10_per_μm_eV": 3.06, "direct_absorption_at_589_nm_per_μm": 0, "efficiency_of_an_ideal_solar_cell_0.5_μm_thick_by_direct_absorption_percent": 2.2}, "ground_state": {"method": "r²SCAN+rVV10", "program": "dft", "energy_above_hull_meV_per_atom": 264, "magnetic_order": "antiferromagnetic"}, "notes_on_the_results": {"notes": ["Every transition is moved up by 1.68 eV, which makes the least direct gap 3.06 eV, as in HSE06. That is also its band gap, to within 0.02 eV.", "The transition across r²SCAN+rVV10's least direct gap, at the zone-boundary point k = (0.5, 0.5, −0.5), is forbidden or nearly so: its Kane energy 2|p|²/m is under 0.01 eV. No transition at that point up to 3.0 eV higher has a mean Kane energy of 1 eV. But absorption is strong just above that gap, so the transition across the least direct gap doesn't describe the edge.", "Up to 10 eV, the mean ε₂, smoothed, has peaks of 2.5 at 4.0 eV, 0.48 at 5.2 eV, 0.64 at 6.1 eV and 6.2 at 7.4 eV.", "Sunlight (AM1.5G) offers 1.6 mA/cm² above the band gap of 3.06 eV, of which a film 500 nm thick on a mirror, with no reflection at its front, absorbs 0.9. With only the radiative loss of a perfect absorber with that gap, a film's efficiency would be 2.2%. That is as uncertain as the absorption near the edge.", "The shift exceeds the gap that it corrects, so the strength of the absorption near the edge is uncertain. Where that absorption is strong, the index is uncertain too, even at long wavelengths. In a magnet one shift for all transitions is crude, and those within an ion's own shell, which colour many such crystals, are missing. Local fields, which are strong in a molecule or a molecular ion, would lower the index most along its bonds, and can halve the birefringence, though they hardly changed a carbonate's."]}, "run_times": {"this_property": ["HSE06 single point with band energies (46 atoms, 16 k-points, bands at 2 k-points, spin-polarised): 2.8 min on 16 vCPUs (AMD EPYC).", "r²SCAN+rVV10 single point with independent-particle optics, 2 runs (46 atoms, 80 k-points, spin-polarised): 2.0 min (1 k-point for the optics, 56 empty bands) and 28 min (116 empty bands) on 16 vCPUs (AMD EPYC).", "Together these used 8.6 vCPU-hours."]}}